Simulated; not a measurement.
{"reaction": "SeH(NiPr2) → Se + HNiPr2", "what": "Reductive elimination of H–NiPr2 from (diisopropylamido)hydridoselenium, in the gas", "ligands": {"NiPr2": "diisopropylamido"}, "about": "Each species is calculated as one uncharged molecule in vacuum, in its lowest form found, whatever its form in a real solid, liquid or vapour. Molecules are chosen to fill series, and some have never been made.", "series": ["Reductive elimination of H–NiPr2 from MH(NiPr2), in the gas", "Reductive elimination of H–X from SeHX, in the gas"], "method": {"program": "The DFT code, in Gaussian basis sets, with all electrons and scalar relativity (X2C).", "structures": "Shapes, conformers and spins were searched with the learned potential OrbMol-v2. The lowest few of each spin were then relaxed in PBE0-D3(BJ), which also gave the harmonic vibrations. That used x2c-TZVPPall on C and H, and the energies' basis on other atoms.", "energies": "Single points on those structures, each with a search for lower electronic states, in x2c-TZVPPall (quadruple zeta from K on) with added diffuse functions, and with no counterpoise correction. Open shells are unrestricted, and so is a singlet where that lowers it. Each species has the spin that is lowest in ωB97M-V, which is the main method. ωB97M(2) is a double hybrid.", "CCSD(T)": "On restricted Hartree–Fock orbitals, in x2c-TZVPPall, plus MP2's change on going to x2c-QZVPPall with added diffuse functions. Hf to Hg instead have cc-pwCVTZ-PP and cc-pwCVQZ-PP, with core potentials. The valence is correlated, with any shells just under it, and the rest is frozen. It isn't extrapolated to a complete basis.", "thermal_terms": "An ideal gas at 1 bar, of rigid rotors with PBE0-D3(BJ)'s unscaled harmonic vibrations. The entropy of modes under about 100 cm⁻¹ is damped by Grimme's formula. Only one conformer counts, so entropies and free energies of floppy molecules are rough. All the methods share these terms, and the spin–orbit shift.", "charges_and_bond_orders": "Intrinsic charges and spin populations come from the DFT code's own form of intrinsic atomic orbitals, and bond orders are Wiberg–Mayer indices in similar orbitals.", "spin_orbit_coupling": "Only degenerate radicals' first-order lowering is counted, from their PBE0 orbitals, or for a free atom from the DFT code's built-in PBE atom."}, "check_against_measurements": "This reaction counts as unchecked, as the check had too few cases like it. On 16 measured enthalpies of reductive elimination (of H2, CH4, SiH4 or a halogen, mostly from groups 13 and 14), ωB97M-V is off by a mean of 11 kJ/mol (3.7%), and passes the marks that were set beforehand.", "check_of_the_search": "Of 139 random reactions that were searched again, with 2.5 times the effort and other random starts, 0 of 263 species and 2 of 32 saddles came out over 4 kJ/mol lower. The largest fall in a barrier was 41 kJ/mol (13%). The reaction enthalpies moved by a mean of 0.1 kJ/mol (0.04%). That leaves out 1 whose repeat hadn't ended.", "products_less_reactants": {"enthalpy_at_298_K_kJ_per_mol": {"ωB97M-V": 107.8, "PBE0-D3(BJ)": 120.5, "r²SCAN-D4": 118.8, "ωB97M(2)": 118.1, "CCSD(T)": 111.0}, "agreement": "The 5 values agree on its sign. They span 13 kJ/mol, or 12% of ωB97M-V's.", "its_parts_kJ_per_mol": {"ωB97M-V electronic energy": 110.6, "spin–orbit shift": -12.1, "PBE0-D3(BJ) zero-point energy": 8.0, "heating to 298 K": 1.3}, "PBE0-D3(BJ)_entropy_at_298_K_J_per_mol_K": 136, "ωB97M-V_Gibbs_energy_at_1_bar_kJ_per_mol": {"298 K": 67, "500 K": 40, "700 K": 12}, "D3(BJ)_dispersion's_part_of_PBE0's_value_kJ_per_mol": 15.0}, "barrier": {"path": "One step, in the reactant's spin, in which a hydrogen moves from the centre to the ligand, which leaves. No other mechanism was searched, and one may be faster. No saddle in the product's spin was searched, nor the crossing to it, so the real rate may be higher or lower by powers of ten.", "search": "It's the lowest found in 32 tries with the learned potential OrbMol-v2, refined in PBE0-D3(BJ). Only the potential's own saddle, which lies close by, was followed downhill to both sides.", "check_against_measurements": "This reaction counts as unchecked, as the check had too few cases like it. A check on 9 measured activation energies (of β-hydride elimination from alkyls of B, Al and Ga, and of the decay of SiH4, Si2H6 and GeH4) missed its marks, as only 5 gave a saddle in PBE0. With ωB97M-V added for such saddles, 9 of the same cases give one, and ωB97M-V is off by a mean of 10 kJ/mol (6.3%), and most on Si2H6, whose saddle lies under its products. Its changes between like molecules are 83% off, and too few are clear for a verdict.", "notes": ["The saddle is a singlet, and leads to products of that spin or to their complex. Reaching the triplet product needs a change of spin, and a saddle in that spin may lie lower."], "from_the_separate_reactants_to_the_saddle_without_tunnelling": {"enthalpy_at_298_K_kJ_per_mol": {"ωB97M-V": 137.2, "PBE0-D3(BJ)": 130.2, "r²SCAN-D4": 120.7, "ωB97M(2)": 131.8, "CCSD(T)": 127.1}, "agreement": "The 5 values agree on its sign. They span 16 kJ/mol, or 12% of ωB97M-V's.", "its_parts_kJ_per_mol": {"ωB97M-V electronic energy": 142.8, "spin–orbit shift": 0.0, "PBE0-D3(BJ) zero-point energy": -4.3, "heating to 298 K": -1.4}, "PBE0-D3(BJ)_entropy_at_298_K_J_per_mol_K": -6, "ωB97M-V_Gibbs_energy_at_1_bar_kJ_per_mol": {"298 K": 139, "500 K": 140, "700 K": 141}, "D3(BJ)_dispersion's_part_of_PBE0's_value_kJ_per_mol": -0.3}, "saddle_in_PBE0-D3(BJ)": {"imaginary_wavenumber_cm⁻¹": 1477, "breaking": [{"bond": "Se–H", "length_Å": 1.567, "order": 0.64}, {"bond": "Se–N", "length_Å": 2.005, "order": 0.95}], "forming": [{"bond": "N–H", "length_Å": 1.445, "order": 0.28}], "moving_hydrogen's_intrinsic_charge_e": 0.22, "centre's_intrinsic_charge_e": -0.19, "atoms_Å": "Se 0.000 0.000 0.000; H -0.900 -1.061 0.720; C 0.733 1.262 2.985; C -0.323 0.178 2.865; C -1.710 0.759 2.669; N -0.010 -0.816 1.832; C 1.172 -1.666 2.040; C 1.228 -2.187 3.470; C 1.155 -2.842 1.079; H 0.468 1.961 3.780; H 1.717 0.849 3.215; H 0.805 1.822 2.050; H -0.349 -0.395 3.796; H -1.750 1.396 1.785; H -1.977 1.359 3.541; H -2.451 -0.034 2.558; H 2.075 -1.070 1.844; H 1.416 -1.403 4.203; H 0.300 -2.699 3.733; H 2.042 -2.910 3.546; H 1.144 -2.512 0.043; H 2.042 -3.456 1.237; H 0.272 -3.461 1.259"}}, "rates": {"method": "Transition-state theory for this one path, with no tunnelling or recrossing. It's capped where the step or its reverse would outrun the collisions of hard spheres 5 Å across. No saddle in the product's spin was searched, nor the crossing to it, so the real rate may be higher or lower by powers of ten. It's the forward rate alone, in the high-pressure limit, so a small molecule at a reactor's pressure can be far slower, and a surface far faster. The rates aren't checked against measurements, and an error of 10 kJ/mol changes one 8-fold at 300 °C. The methods share their entropies, whose error can be tenfold too, and isn't in the spread.", "200 °C": {"log10_of_the_rate_per_s": {"ωB97M-V": -2.4, "PBE0-D3(BJ)": -1.7, "r²SCAN-D4": -0.6, "ωB97M(2)": -1.8, "CCSD(T)": -1.3}, "spread_across_methods_in_powers_of_ten": 1.8, "in_ωB97M-V": {"set_by": "the saddle", "ΔH_kJ_per_mol": 136, "log10_of_the_prefactor_of_exp(−ΔH/RT)_per_s": 12.6}}, "300 °C": {"log10_of_the_rate_per_s": {"ωB97M-V": 0.3, "PBE0-D3(BJ)": 0.9, "r²SCAN-D4": 1.8, "ωB97M(2)": 0.8, "CCSD(T)": 1.2}, "spread_across_methods_in_powers_of_ten": 1.5, "in_ωB97M-V": {"set_by": "the saddle", "ΔH_kJ_per_mol": 136, "log10_of_the_prefactor_of_exp(−ΔH/RT)_per_s": 12.7}}, "400 °C": {"log10_of_the_rate_per_s": {"ωB97M-V": 2.2, "PBE0-D3(BJ)": 2.8, "r²SCAN-D4": 3.5, "ωB97M(2)": 2.6, "CCSD(T)": 3.0}, "spread_across_methods_in_powers_of_ten": 1.3, "in_ωB97M-V": {"set_by": "the saddle", "ΔH_kJ_per_mol": 135, "log10_of_the_prefactor_of_exp(−ΔH/RT)_per_s": 12.7}}}, "species": [{"species": "SeH(NiPr2)", "name": "(diisopropylamido)hydridoselenium", "formula": "C6H15NSe", "spin": "singlet", "starts_relaxed": {"by the learned potential": 36, "by DFT, until clearly higher": 3}, "in_PBE0-D3(BJ)": {"bonds_to_the_centre": [{"ligand": "H", "count": 1, "distances_Å": {"Se–H": 1.485}, "bond_order": 0.94, "relaxed_force_constant_N_per_m": 302, "ligand's_intrinsic_charge_e": 0.02}, {"ligand": "NiPr2", "count": 1, "distances_Å": {"Se–N": 1.828}, "bond_order": 0.97, "relaxed_force_constant_N_per_m": 302, "ligand's_intrinsic_charge_e": -0.17}], "angles_degrees": {"H–Se–N": [101]}, "centre's_charge_e": {"intrinsic": 0.15, "Bader": 0.47}, "dipole_moment_D": 1.45, "highest_filled_level_eV": -6.42, "orbital_gap_eV": 6.08, "zero_point_energy_kJ_per_mol": 531.6, "entropy_at_298_K_J_per_mol_K": 429, "strongest_harmonic_infrared_bands_[cm⁻¹,km/mol]": [[1399, 66], [2287, 59], [3051, 70], [3130, 96], [3140, 67]], "atoms_Å": "Se 0.000 0.000 0.000; H -1.137 -0.531 -0.795; C -1.128 1.214 2.809; C -1.407 -0.231 2.433; C -2.797 -0.370 1.826; N -0.312 -0.776 1.625; C -0.021 -2.208 1.749; C -0.782 -3.118 0.793; C 1.474 -2.454 1.643; H -1.885 1.576 3.507; H -0.147 1.306 3.276; H -1.149 1.856 1.926; H -1.379 -0.822 3.355; H -2.863 0.188 0.889; H -3.548 0.038 2.506; H -3.057 -1.409 1.627; H -0.329 -2.458 2.770; H -1.861 -2.986 0.868; H -0.483 -2.923 -0.240; H -0.555 -4.164 1.011; H 2.016 -1.848 2.370; H 1.702 -3.507 1.821; H 1.835 -2.196 0.645"}}, {"species": "Se", "name": "selenium atom", "formula": "Se", "spin": "triplet", "⟨S²⟩_in_ωB97M-V": 2.003, "spins_tried": ["singlet", "triplet"], "electronic_energies_of_other_low_spins_over_this_one_kJ_per_mol": {"broken-symmetry singlet (a mixture of spins, with ⟨S²⟩ = 1.01 in ωB97M-V)": {"ωB97M-V": 37.3, "PBE0-D3(BJ)": 37.9, "r²SCAN-D4": 34.9, "ωB97M(2)": 42.4}}, "in_PBE0-D3(BJ)": {"centre's_intrinsic_spin_population": 2.0, "dipole_moment_D": 0.0, "highest_filled_level_eV": -6.86, "orbital_gap_eV": 2.66, "zero_point_energy_kJ_per_mol": 0.0, "entropy_at_298_K_J_per_mol_K": 177, "atoms_Å": "Se 0.000 0.000 0.000"}}, {"species": "HNiPr2", "name": "diisopropylamine", "formula": "C6H15N", "smiles": "CC(C)NC(C)C", "spin": "singlet"}], "run_times": ["search over shapes, conformers and spins, with the learned potential OrbMol-v2, 2 runs (22 to 23 atoms): 40 to 130 s each on 4 vCPUs (AMD EPYC).", "PBE0-D3(BJ) relaxations and vibrations, in the DFT code, 2 runs (22 to 23 atoms): 46 to 267 s each on 8 vCPUs (AMD EPYC).", "single points in four functionals, with PBE0's charges and bond orders, in the DFT code, 3 runs (22 to 23 atoms): 59 to 304 s each on 8 vCPUs (AMD EPYC).", "PBE0-D3(BJ) relaxations and vibrations, in the DFT code (1 atoms): 22 s on 4 vCPUs (AMD EPYC).", "single points in four functionals, with PBE0's charges and bond orders, in the DFT code, 2 runs (1 atoms): 11 to 36 s each on 4 vCPUs (AMD EPYC).", "CCSD(T) in a triple-zeta basis, and MP2 in a quadruple-zeta one, in the DFT code, 2 runs (23 atoms): 388 to 476 s each on 32 vCPUs (AMD EPYC).", "CCSD(T) in a triple-zeta basis, and MP2 in a quadruple-zeta one, in the DFT code (1 atoms): 7 s on 4 vCPUs (AMD EPYC).", "CCSD(T) in a triple-zeta basis, and MP2 in a quadruple-zeta one, in the DFT code (22 atoms): 198 s on 16 vCPUs (AMD EPYC).", "search for the saddle point, with the learned potential OrbMol-v2 (23 atoms): 338 s on 4 vCPUs (AMD EPYC).", "PBE0-D3(BJ) saddle search and vibrations, in the DFT code (23 atoms): 174 s on 8 vCPUs (AMD EPYC)."]}